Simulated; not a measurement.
{"formula": "CaMg14Hf", "space_group": "P-6m2", "property": "optical response and colour of a metal", "method": {"name": "r²SCAN", "program": "dft", "known_error": "In our tests on 21 metals, its reflectance near 633 nm missed the measured one by 4 percentage points in the median, but by 19 to 28 in copper, TiN and AuAl₂, and in an earlier test by 38 in VN."}, "notes": ["The spectrum is that of independent particles, without local fields or spin–orbit coupling. The free electrons' damping isn't calculated, but taken as 0.1 eV. The transitions between bands are smeared by 0.1 eV, and their lifetimes, which would smooth peaks and dips, are left out.", "A reflectance is a flat surface's at normal incidence, and the colour is that of its mirror reflection in daylight. They and ε are means over polarisations. The film is free-standing and has that mean ε, and the sunlight is AM1.5G. The sphere is far smaller than the wavelength, and a value for a range is a mean over photon energy.", "The lowest plasmon is taken as the first energy at which ε₁ rises through zero with an ε₂ under 2, or under 5 if that zero is sharp. The strongest peak of energy loss can lie far higher. Over 8 eV ε₁ often grazes zero, so the plasmon can be many eV wide, and another zero could have counted. Its energy hasn't been tested against measurement."], "caution": "The crystal's structure or ground state is in some doubt; see the notes after the results.", "structure": {"cell": {"a": 6.498, "c": 10.262}, "sites": [["Ca", "1a", 0, 0, 0], ["Mg", "2h", "1/3", "2/3", 0.247], ["Mg", "3j", 0.5042, 0.4958, 0], ["Mg", "3k", 0.5008, 0.4992, 0.5], ["Mg", "6n", 0.8336, 0.1664, 0.2592], ["Hf", "1b", 0, 0, 0.5]], "relaxed_in": "r²SCAN", "starting_structure": "a calculated one from the Alexandria database"}, "values": {"unscreened_plasma_energy_of_free_electrons_eV": 3.81, "least_unscreened_plasma_energy_over_polarisations_eV": 3.39, "polarisation_of_plasmon_and_onset": "across c", "lowest_plasmon_eV": 11.08, "interband_onset_eV": null, "reflectance_percent": {"450 nm": 79, "550 nm": 80, "633 nm": 78, "650 nm": 78}, "permittivity_at_633_nm": {"ε1": -22, "ε2": 18}, "interband_ε2": {"0.5 eV": 176, "0.75 eV": 76, "1 eV": 52, "1.25 eV": 41, "1.5 eV": 30, "2 eV": 16, "3 eV": 5.6, "5 eV": 1.9}, "plasmonic_quality_−ε1/ε2_at_633_nm": 1.3, "colour_CIELAB": {"L*": 92, "a*": -1, "b*": 1, "C*": 1}, "sunlight_absorbed_by_an_opaque_piece_percent": 20, "daylight_through_a_10_nm_film_percent": 24, "width_of_hyperbolic_range_eV": 0.0, "absorption_of_a_small_sphere_in_water_um2_per_um3": {"400 to 700 nm": 13, "700 to 1350 nm": 2.5}, "mean_interband_ε2_from_800_to_2500_nm": 63}, "ground_state": {"method": "r²SCAN", "program": "dft", "energy_above_hull_meV_per_atom": 88, "magnetic_order": "none"}, "notes_on_the_results": {"notes": ["The free electrons' plasma energy is 3.81 eV (4.0 across c and 3.4 along c). The plasmon is given for light polarised across c, where the crystal conducts best. With the transitions between bands, the lowest plasmon lies at 11.08 eV, where that polarisation's ε₁ rises through zero and ε₂, with the free electrons' part, is 0.12.", "For light polarised across c, the ε₂ of the transitions between bands is already over 1 at 0.3 eV, the lowest energy that is looked at, so no onset is given. A clear window, in which it stays under 1 just above the plasmon, is looked for only where the plasmon lies under 5 eV.", "At 633 nm, depending on the polarisation, it reflects 76% across c and 83% along c, a contrast of 7 points.", "The absorption of a small sphere of it in water has no strong, clear peak between 0.5 and 5 eV, but rises to 231 μm² per μm³ by 5 eV. The sphere's plasmon needs ε₁ near −3.5 and a small ε₂.", "The remaining notes are on the crystal's structure and ground state.", "Learned potentials relaxed some other structures of this formula and put them higher, and DFT didn't calculate them, so one may still be lower."]}, "run_times": {"this_property": ["r²SCAN single point with independent-particle optics (16 atoms, 245 k-points, 208 bands, k·p interpolation between the k-points): 4.0 min on 4 vCPUs (Intel Xeon)."]}}